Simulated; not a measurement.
{"step": "ZnCl2* → ZnCl* + Cl*", "face": "Co(0001)", "about": "Part of a network of reactions for the thermal atomic layer deposition of Co on itself. The slab was cut from the crystal at rev-vdW-DF2's lattice (a = 2.478, c = 4.003 Å), and is 6.0 Å thick, with its lowest 50% of atoms held. It's a magnet in rev-vdW-DF2, with up to 1.7 μB on an atom, and the learned potentials that proposed its structures take no spin. In rev-vdW-DF2's tests of this slab with Cl, CO and an adatom, a finer k-mesh than the energies' moved an energy of adsorption by up to 0.02 eV (1.2%), a wider cell (where the site was the same) by 0.01 eV (0.7%), and more held layers by 0.02 eV (0.9%), where the percentages are of those energies' mean size. r²SCAN+rVV10 makes the clean slab a stronger magnet than rev-vdW-DF2 does (1.80 μB an atom against 1.67), and can stand apart on it: counted from CH₄ and H₂, it puts a C atom 0.67 eV higher, against at most 0.13 on the pure metals without spin.", "method": "Plane-wave PAW DFT in our DFT code. rev-vdW-DF2 made the structures and vibrations, from starts that learned potentials proposed, and r²SCAN+rVV10, optB88-vdW and RPBE are single points on those structures. optB88-vdW is close kin to rev-vdW-DF2, so their agreement shows little, and RPBE has no dispersion, so it binds large fragments too weakly. A star marks what is adsorbed. Each fragment is alone in its cell on a clean face, where a film that grows is crowded and rough. Energies are electronic, with no zero-point energy unless they say so. The slab is Co64, with its lowest 32 atoms held, in a cell of 0.85 nm² by 22.5 Å, with a dipole correction. Its k-mesh is 2×2 shifted for structures and 3×3 shifted for energies, which are extrapolated from a Gaussian smearing of 0.2 eV. Each energy had a search for lower electronic states. rev-vdW-DF2's also tested for a magnet, and the other methods have spin only where it found one. Wavenumbers are with the slab held still, so by the reduced mass the stretch of a bond to one of its atoms is too low, by up to about half where that atom is much the lighter. Reactants and products are each at their lowest found, and apart, from runs that aren't among those timed here. Free molecules and solids were relaxed in rev-vdW-DF2 too, in cells and meshes of their own, and each method has one cutoff for them and the slab. Atoms count as bonded within 1.22 times the sum of their covalent radii plus 0.1 Å, and hollows of different stacking aren't told apart.", "search": "The learned potential PET-MAD began 18 scans and 40 guesses with the bonds half made, and refined the lowest, which it also tried at 24 other places. Another learned potential climbed from 32 copies of the lowest tops. DFT tried 2 of the lowest paths, and a lower one may exist. Moves between sites and conformers are taken to be faster than the step. One calculator jumped between all these structures, which is the likely cause of any warning on its trajectory's energy.", "known_errors": ["Against 15 barriers of small molecules on Ru, Rh, Ir and NiAl, derived from measurements (three are those of functionals that match molecular beams, one of them RPBE), the mean absolute error was 0.41 eV (46% of the mean size) in rev-vdW-DF2, 0.50 (55%) in r²SCAN+rVV10, 0.35 (39%) in optB88-vdW and 0.16 (18%) in RPBE. On average rev-vdW-DF2 put the 7 from the gas 0.56 eV (77%) too low, the 5 splittings on the surface 0.29 eV (31%) too low and the 3 recombinations 0.28 eV (22%) too high. In rev-vdW-DF2, 29 differences between them of over 0.2 eV (0.87 on average) were 58% off, and 86% had the right sign. So rev-vdW-DF2 missed our pass mark (0.2 eV and 25%, with differences under 50% off and 85% right in sign). RPBE met it. Trends between faces are barely tested. No measured case had a halogen, a precursor or a large ligand, or was on Mo or a silicide.", "In all 26 whole reactions that were checked against tabulated enthalpies (of metal halides, carbonyls and RuO₄), all four methods put the way from the gaseous precursor to the film too far uphill, by a mean 1.6 to 1.9 eV a molecule (47% to 57% of the mean size). Their spread doesn't show this error, and how it's shared among the steps is unknown.", "A random 162 steps were searched again on PET-MAD alone, about three times as hard and from another seed. In rev-vdW-DF2 its top was over 0.1 eV lower (about 14% of a typical barrier) in 24, and that much higher in 11. Only 10 of the lower ones were converged saddles that lead to the products, and those were at most 0.5 eV lower.", "As a test of the program alone, VASP made r²SCAN+rVV10 single points on the same structures for 1099 steps of smaller fragments without spin. Its barriers differed from our DFT code's by a mean 0.004 eV (0.6% of their mean size), and by at most 0.03."], "outcome": "The top is a saddle that was converged on DFT's forces, with a negative curvature along its mode. DFT relaxations from its two sides gave the structures before and after it. Those could stop at 0.05 eV/Å, so either may be a shelf and no true minimum. The saddle's mode hardly changes the reacting Zn–Cl distance, so it's mainly another motion, such as a turn, a slide or an approach to the slab.", "top_above_the_reactants_eV": {"rev-vdW-DF2": 0.02, "r²SCAN+rVV10": 0.02, "optB88-vdW": 0.02, "RPBE": 0.08, "range": "0.06 eV, of values near zero (0.00 eV without RPBE)"}, "top_above_the_free_molecule_eV": {"rev-vdW-DF2": -1.53, "r²SCAN+rVV10": -1.76, "optB88-vdW": -1.57, "RPBE": -0.43, "range": "1.33 eV, 101% of their mean size (0.23 eV without RPBE)", "signs": "agree"}, "reaction_energy_eV": {"rev-vdW-DF2": -0.66, "r²SCAN+rVV10": -0.77, "optB88-vdW": -0.61, "RPBE": -0.8, "range": "0.19 eV, 27% of their mean size (0.16 eV without RPBE)", "signs": "agree"}, "rates": {"about": "By transition-state theory, at kT/h over the highest in free energy of the top and the two sides, with no tunnelling, diffusion or count of equivalent paths. Where two fragments meet, a constant is per site, and is to be multiplied by both coverages. The adsorbate's atoms vibrate harmonically on a rigid slab, with imaginary modes and those under 50 cm⁻¹ raised to that, which understates the entropy of what is loosely bound.", "°C": [200, 300, 400], "forward": {"rev-vdW-DF2_zero_point_change_to_the_top_eV": -0.01, "rev-vdW-DF2_prefactor_over_the_top_at_300_°C_per_s": "1.9e+12", "log10_rate_constant_per_s": {"rev-vdW-DF2": [12.1, 12.2, 12.2], "r²SCAN+rVV10": [12.2, 12.2, 12.2], "optB88-vdW": [12.1, 12.1, 12.1], "RPBE": [11.5, 11.7, 11.7], "range": [0.7, 0.5, 0.5], "range_without_RPBE": [0.1, 0.1, 0.1]}}, "backward": {"rev-vdW-DF2_zero_point_change_to_the_top_eV": -0.01, "rev-vdW-DF2_prefactor_over_the_top_at_300_°C_per_s": "2.7e+12", "log10_rate_constant_per_s": {"rev-vdW-DF2": [5.4, 6.6, 7.5], "r²SCAN+rVV10": [4.2, 5.7, 6.7], "optB88-vdW": [5.8, 7.0, 7.8], "RPBE": [3.2, 4.8, 6.0], "range": [2.6, 2.2, 1.8], "range_without_RPBE": [1.6, 1.3, 1.1]}}, "from_the_gas": {"about": "Of an ideal gas that is trapped at every collision, and then either leaves or takes this step, on 15 sites a nm².", "collisions_per_site_and_s_at_10_Pa": [6900.0, 6300.0, 5800.0], "log10_chance_per_collision": {"rev-vdW-DF2": [0.0, 0.0, 0.0], "r²SCAN+rVV10": [0.0, 0.0, 0.0], "optB88-vdW": [0.0, 0.0, 0.0], "RPBE": [0.0, -0.1, -0.2], "range": [0.0, 0.1, 0.2], "range_without_RPBE": [0.0, 0.0, 0.0]}}}, "in_rev-vdW-DF2": {"apart": {"ZnCl2*": "Zn to 3 Co; Cl to 1 Co (×2)", "ZnCl*": "Zn to 3 Co", "Cl*": "Cl to 3 Co"}, "along_the_path": {"before": {"eV_against_the_top_on_the_structures_mesh": -0.01, "parting_Zn1–Cl2_Å": 2.27, "bonded": "Zn to 3 Co; Cl to 1 Co (×2)"}, "top": {"eV_against_the_top_on_the_structures_mesh": 0.0, "parting_Zn1–Cl2_Å": 2.31, "bonded": "Zn to 3 Co; Cl to 1 Co (×2)"}, "after": {"eV_against_the_top_on_the_structures_mesh": -0.95, "parting_Zn1–Cl2_Å": 4.41, "bonded": "Zn to 3 Co; Cl to 3 Co (×2)"}}, "at_the_top": {"bonds_to_the_slab_Å": {"Zn1–Co(s)": [2.39, 2.57, 2.59], "Cl2–Co(s)": [2.51], "Cl3–Co(s)": [2.46]}, "own_bonds_Å": {"Zn1–Cl2": 2.31, "Zn1–Cl3": 2.3}, "bader_charge_e": -0.38, "bader_charges_e": {"Zn1": 0.68, "Cl2": -0.54, "Cl3": -0.53}, "work_function_eV": {"clean": 5.21, "with_it": 5.23}, "d_band_centre_of_the_bonded_atoms_when_clean_eV": -1.39, "moment_of_the_cell_μB": {"clean": 106.89, "with_it": 106.5}, "largest_move_of_a_slab_atom_Å": 0.13, "wavenumbers_cm-1": "31i 24 35 57 79 108 162 224 282", "structure_Å": "Zn1 0.00 0.00 2.00; Cl2 0.79 -2.11 2.51; Cl3 0.49 2.17 2.55; Co(s) 0.19 -1.74 0.10; Co(s) -1.11 0.41 -0.08; Co(s) 1.46 0.43 -0.08; Co(s) 0.19 2.55 0.13"}}, "notes": ["Past the top further bonds part, to give Zn* + 2 Cl*, so the path doesn't end at the equation's products, and any backward rate follows only from detailed balance.", "No barrier was sought between the gas and its adsorbed state."], "run_times": ["a search for a fragment's poses with the learned potential PET-MAD (67 atoms): 426 s on 16 vCPUs (AMD EPYC).", "a search for a step's saddles with the learned potential PET-MAD (67 atoms): 628 s on 16 vCPUs (Intel Xeon).", "rev-vdW-DF2 search for a saddle and its ends in our DFT code, with the learned potential PET-MAD choosing the steps, 2 runs (67 atoms): 1,132 to 3,209 s each on 16 vCPUs (Intel Xeon).", "rev-vdW-DF2 relaxation of a slab in our DFT code (64 atoms): 82 s on 16 vCPUs (Intel Xeon).", "rev-vdW-DF2 single point on a slab in our DFT code, with a search for lower electronic states, 3 runs (64 to 67 atoms): 138 to 362 s each on 16 vCPUs (Intel Xeon).", "r²SCAN+rVV10 single point on a slab in our DFT code, with a search for lower electronic states, 2 runs (64 to 67 atoms): 241 to 271 s each on 16 vCPUs (AMD EPYC).", "optB88-vdW single point on a slab in our DFT code, with a search for lower electronic states, 2 runs (64 to 67 atoms): 145 to 277 s each on 16 vCPUs (AMD EPYC, Intel Xeon).", "RPBE single point on a slab in our DFT code, with a search for lower electronic states, 2 runs (64 to 67 atoms): 115 to 124 s each on 16 vCPUs (AMD EPYC).", "searches for saddles and their ends with a learned potential, and not DFT (67 atoms): 24 s on one shared H100.", "rev-vdW-DF2 force constants of an adsorbate by finite differences in our DFT code (67 atoms): 262 s on 16 vCPUs (AMD EPYC)."]}